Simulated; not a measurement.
{"formula": "NaBrO3", "space_group": "P2_13", "property": "sound speeds, the Debye temperature, and rough estimates of the thermal conductivity", "method": {"name": "Christoffel's equation for sound, starting from the crystal as relaxed in r²SCAN", "program": "dft", "run_in": "r²SCAN", "by_quantity": ["Debye temperature, longitudinal speed of sound, transverse speed of sound: r²SCAN, from the elastic constants"], "in_general": "The elastic constants, from strained cells in the ground state's own method, give the speeds and the Debye temperature. Cahill's model gives the conductivity of a glass, and Slack's formula a rough one for the crystal, with no scattering calculated and the anharmonicity guessed from Poisson's ratio. In our test on 51 measured crystals, with r²SCAN's elastic constants, Slack's was typically off by a factor of 2.6, either way. The ground state's own program gives the stresses. Our own scripts fit the elastic constants to them, and apply the published formulas."}, "structure": {"cell": {"a": 6.671}, "sites": [["Na", "4a", 0.0773, 0.0773, 0.0773], ["Br", "4a", 0.4038, 0.4038, 0.4038], ["O", "12b", 0.0056, 0.2147, 0.4017]], "relaxed_in": "r²SCAN", "starting_structure": "a measured one from the Crystallography Open Database"}, "values": {"longitudinal_sound_speed_of_a_polycrystal_in_km/s": 4.13, "shear_sound_speed_of_a_polycrystal_in_km/s": 2.36, "Debye_mean_of_the_sound_speeds_in_km/s": 2.62, "highest_sound_speed_in_any_direction_in_km/s": 4.3, "lowest_sound_speed_in_any_direction_in_km/s": 2.23, "acoustic_impedance_of_a_polycrystal_in_MRayl": 14.0, "Debye_temperature_from_the_elastic_constants_in_K": 317, "least_lattice_thermal_conductivity_at_300_K_by_Cahill's_model_in_W/(m_K)": 0.76, "lattice_thermal_conductivity_at_300_K_by_Slack's_formula_in_W/(m_K)": 1.4}, "notes_on_the_results": {"notes": ["Sound, from the elastic constants by the DFT code's r²SCAN: in a polycrystal 4.13 km/s lengthwise and 2.36 in shear, from a bulk modulus of 32.6 GPa, a shear modulus of 18.8 GPa and a density of 3.38 g/cm³. Its acoustic impedance is 14.0 MRayl.", "The three waves' speeds in km/s are 4.30, 2.23 and 2.23 along a. Over all directions they range from 2.23 to 4.30.", "Debye temperature: 317 K, from a mean speed of 2.62 km/s, which is over the single crystal's directions and weights the slowest waves most.", "Cahill's model gives 0.76 W/(m K) at 300 K for the conductivity that its lattice would have as a glass, which is roughly the least that it could have.", "Slack's formula gives 1.4 W/(m K) at 300 K, for 20 atoms in the primitive cell and a Grüneisen parameter of 1.54, which is only guessed from Poisson's ratio, 0.26. No scattering of phonons was calculated."]}, "run_times": {"this_calculation": ["r²SCAN relaxation in a fixed cell for the elastic constants, 2 runs (20 atoms, 54 k-points, 7 steps): 29 to 36 s each on 16 vCPUs (AMD EPYC).", "r²SCAN relaxation in a fixed cell for the elastic constants (20 atoms, 54 k-points, 2 steps): 13 s on 4 vCPUs (AMD EPYC).", "Together these used 18 vCPU-minutes."]}}